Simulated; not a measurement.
{"formula": "Tl3LaY2Se6", "space_group": "C2/m", "property": "refractive index and optical absorption", "method": {"name": "r²SCAN+rVV10 by independent particles, moved to HSE06's gap, without excitons, local fields, phonons or spin–orbit coupling", "program": "dft", "known_error": "In our tests on 54 crystals with direct gaps over 1.2 eV, it missed the refractive index measured below the gap by 3% on average, while Abbe numbers were about a quarter too high, and absorption near the edge was often only half the measured."}, "notes": ["If p, d or f levels of Tl form a band edge, spin–orbit coupling mixes them, which can brighten a weak or forbidden transition, though not one that parity forbids, and can shrink the spread between polarisations. r²SCAN+rVV10 misplaces the f levels of La, so the transitions from or to them are unreliable.", "The onsets share the error of HSE06's gap. In our tests on 150 semiconductors to which it gave 1 to 4 eV, HSE06 missed the measured gap by 0.3 eV on average, and was up to about 1 eV too narrow in ionic ones.", "Coordinates of k are in the reciprocal axes of the conventional cell.", "The remaining notes are on the crystal's structure and ground state.", "The gap in r²SCAN+rVV10 is typically 20 to 30% too narrow, by our tests."], "caution": "Some of these results are doubtful; see the notes after them.", "values": {"refractive_index_at_long_wavelengths": 2.7, "electronic_permittivity": 7.31, "refractive_index_at_589_nm": 2.96, "refractive_index_at_589_nm_by_polarisation": {"along a": 2.93, "along b": 2.93, "perpendicular to the ab plane": 3.03}, "birefringence_at_long_wavelengths": 0.073, "birefringence_at_589_nm": 0.1, "abbe_number": null, "onset_of_direct_absorption_at_1_per_μm_eV": 2.83, "onset_above_band_gap_eV": 0.96, "onset_of_direct_absorption_at_10_per_μm_eV": 3.43, "direct_absorption_at_589_nm_per_μm": 0, "efficiency_of_an_ideal_solar_cell_0.5_μm_thick_by_direct_absorption_percent": 5.0}, "structure": {"cell": {"a": 7.318, "b": 12.665, "c": 8.041, "beta": 107.63}, "sites": [["Tl", "2a", 0, 0, 0], ["Tl", "4g", 0, 0.336, 0], ["La", "2d", 0, 0.5, 0.5], ["Y", "4h", 0, 0.1668, 0.5], ["Se", "4i", 0.2232, 0, 0.7068], ["Se", "8j", 0.243, 0.3271, 0.7102]], "relaxed_in": "r²SCAN+rVV10", "starting_structure": "a calculated one from the Alexandria database"}, "ground_state": {"method": "r²SCAN+rVV10", "program": "dft", "energy_above_hull_meV_per_atom": 5, "magnetic_order": "none"}, "notes_on_the_results": {"notes": ["Every transition is moved up by 0.27 eV, which makes the least direct gap 2.26 eV, as in HSE06. The band gap in HSE06 is 1.87 eV, and without phonons nothing is absorbed between the two.", "The transition across r²SCAN+rVV10's least direct gap, at the zone-boundary point k = (0, 0, 0.5), is forbidden or nearly so: its Kane energy 2|p|²/m is under 0.01 eV. The first transition at that point whose mean Kane energy is 1 eV or more lies 1.14 eV higher.", "Direct absorption that is under 1 per μm, but can still matter in a thick piece, begins at the least direct gap of 2.26 eV.", "Some polarisation reaches 1 per μm at 2.80 eV, and at 2.88 eV all of them do, a spread of 0.08 eV. The first polarisation lies at 30° from c and the last along b, 90° apart.", "Up to 9 eV, the mean ε₂, smoothed by 0.1 eV, has peaks of 14 at 4.5 eV and 3.2 at 8.1 eV.", "The mean index rises by 0.2406 from 656 to 486 nm, for an Abbe number of 8.1, which doesn't count, since the crystal absorbs at or near those wavelengths.", "Sunlight (AM1.5G) offers 17.7 mA/cm² above the band gap of 1.87 eV, of which a film 500 nm thick on a mirror, with no reflection at its front, absorbs 3.5 by direct transitions. With only the radiative loss of a perfect absorber with that gap, a film's efficiency would be 5.0%. With so indirect a gap a real film also absorbs with a phonon's help, as silicon does, and could be far more efficient.", "Spin–orbit coupling, which is left out, narrows the least direct gap by 0.17 eV, and may move the onsets by as much. The absorption at 589 nm could then be much stronger."]}, "run_times": {"this_property": ["HSE06 single point with band energies (12 atoms, 30 k-points, bands at 7 k-points): 39 s on 16 vCPUs (Intel Xeon).", "r²SCAN+rVV10 single point with independent-particle optics (12 atoms, 48 k-points, 169 bands, k·p interpolation between the k-points): 2.6 min on 4 vCPUs (Intel Xeon).", "r²SCAN+rVV10 single point with independent-particle optics (12 atoms, 48 k-points, 1 k-point for the optics, 45 empty bands): 50 s on 4 vCPUs (Intel Xeon).", "Together these used 24 vCPU-minutes."]}}